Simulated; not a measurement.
{"film": "amorphous SiBCN with 8% H", "guest": "Ni", "charge": "+1", "method": "Plane-wave PAW DFT in our DFT code, at Γ, in fixed periodic cells with one added atom of the guest. Many starts were proposed by a learned potential, and r²SCAN found every structure here, with a cutoff of 330 eV, coarse grids and a held total spin. Energies are single points at those structures, with a free spin and the program's search for lower electronic states, in r²SCAN, r²SCAN+rVV10 and PBEsol at 570 eV, and in HSE06 and DD-PBE0 at 510 eV. (The cutoffs are smooth, and the program's warnings quote their upper ends, 10% higher.) Another method may prefer another site, spin or path than r²SCAN's. DD-PBE0 is PBE0 with 1/ε∞ of exact exchange, here 0.27. A full shell with a wide gap was tested for a magnetic state only in r²SCAN. There is no spin–orbit coupling, and no thermal or zero-point term. A cell's highest filled and lowest empty Kohn–Sham levels are given where they lie at the guest, shifted for its images, which can put them outside the gap.", "cells": "The film is modelled by 5 periodic cells, with no surface, which were chosen from 12 for a low energy and a wide gap. Each was built from chosen groups, with no dangling bond, by Wooten, Winer and Weaire's bond switching on our own rough springs, at a chosen 2.3 g/cm³, so its chemistry is assumed, and a deposited film has more defects. The learned potential PET-MAD-S 1.6 then relaxed each, with or without a brief anneal, and kept whichever of 20 or more local disturbances lowered it, and r²SCAN+rVV10 relaxed it to zero stress. This record uses 3 of them. Once relaxed, the first has a threefold Si, a twofold B and two threefold C, and the second a twofold N.", "check_against_measurements": "This film and charge haven't been checked. In the method's main check, which it missed, singly charged ions' barriers in SiO₂ and As₂Se₃ were about a quarter too low. Six looser comparisons were from 56% too low to 31% too high, and four disputed or doubtful measurements were missed by factors of 2 to 9.", "known_errors": "Cells' barriers scatter by a median 21% of their mean. A missed chain leaves a barrier too high, and a missed site too low. Searched twice as hard from another seed, 11 barriers under 2.8 eV moved by a mean of 7% (37% at worst). Higher ones are usually too high: 11 moved by a mean of 12% (39% at worst), mostly downwards. The RPA, at r²SCAN's structures, differed from 113 full shells' barriers by a mean of 4%, and VASP's r²SCAN from 14 barriers by 1%. In cells four times as large, 9 barriers at charge +1 moved by a mean of 1.4%, and 3 other saddles weren't found again. Real films have rarer and deeper traps, and other defects, than a few small cells do.", "film_alone": {"atoms_in_a_cell": {"Si": 28, "B": 24, "N": 54, "C": 8, "H": 10}, "density_g_per_cm3": 2.4, "r²SCAN_permittivity_at_Γ_as_a_median_of_three_cells": {"static": 6.78, "optical": 3.76}, "gap_at_Γ_eV": {"r²SCAN": 2.57, "r²SCAN+rVV10": 2.55, "PBEsol": 2.1, "HSE06": 3.32, "DD-PBE0": 4.23}, "flaws_summed_over_these_cells": {"Si with 3 bonds": 1, "Si with 5 bonds": 1, "B with 2 bonds": 1, "N with 4 bonds": 4, "C with 3 bonds": 2, "N with 2 bonds": 1, "B with 4 bonds": 2}}, "definitions": "A cell's barrier is the highest top on the lowest chain of hops found that takes the guest from its lowest site to a site at least 10 Å away, and counts from the lowest site. The search, in r²SCAN, pulled the guest from the low sites in many directions, ran elastic bands between some of them, converged the saddles that mattered, and relaxed to both sides of each. The other methods were run only at the first site and r²SCAN's one or two highest tops, so they can miss their own highest. It's that atom's own barrier, with no field and no other defect. The charge is the whole cell's, and the barrier has no correction for its images. The film's strain energy is that of its atoms as they stand, with the guest taken away, over the untouched film. Its lasting change compares the last site with the first, each emptied and relaxed. Two of the film's atoms count as bonded up to 0.33 Å over their covalent radii's sum, unless both are Si, Ge, B or P and they share two or more N, O or C neighbours. A bond is listed as broken or made only if their distance also changes by over 0.5 Å, and a metal's contacts with metals, Si or Ge aren't listed.", "this_charge's_mean_energy_over_the_stablest_at_mid-gap_eV": {"HSE06": 0.0}, "mean_barrier_eV": {"r²SCAN": 2.37, "r²SCAN+rVV10": 2.38, "PBEsol": 2.58, "HSE06": 2.1, "DD-PBE0": 2.09}, "methods_spread_percent_of_r²SCAN's": 21, "methods_agree_on_the_cells'_order": true, "rates": {"about": "log₁₀ of the rate a second of such a move, from each method's mean barrier, with an assumed prefactor of 10¹³ a second, no field, and the film and the charge unchanged. An error of 0.2 eV is 1.5 powers of ten at 400 °C.", "100 °C": {"r²SCAN": -19.0, "r²SCAN+rVV10": -19.1, "PBEsol": -21.8, "HSE06": -15.4, "DD-PBE0": -15.2, "r²SCAN's_slowest_and_fastest_cells": [-28.7, -8.5]}, "400 °C": {"r²SCAN": -4.7, "r²SCAN+rVV10": -4.8, "PBEsol": -6.3, "HSE06": -2.7, "DD-PBE0": -2.6, "r²SCAN's_slowest_and_fastest_cells": [-10.1, 1.1]}}, "by_cell": {"cell 1": {"search": "4 paths that a learned potential proposed, 1375 pulls (183 of them drawing together atoms of the film that had lost a bond) and 25 bands met 326 sites and 97 converged saddles, in 52,766 force calls, of which the last 14,443 gained little or nothing.", "barrier_eV": {"r²SCAN": 3.09, "r²SCAN+rVV10": 3.11, "PBEsol": 3.67, "HSE06": 2.57, "DD-PBE0": 2.52, "r²SCAN in VASP 6.6.1": 3.14}, "r²SCAN": {"lowest_site": {"film's_bonds_changed": {"broken": {"Si–N": 2, "B–C": 1}, "made": {"Si–N": 1, "B–N": 2, "C–N": 1}}, "neighbours_Å": "C 1.99, N 2.16, Si 2.30, Si 2.30", "guest's_Bader_charge_e": 0.03, "cell's_moment_μB": 1.0, "guest's_Hirshfeld_moment_μB": 0.45, "highest_filled_level": {"over_the_film's_valence_edge_eV": 0.84, "share_on_the_guest": 0.26}, "lowest_empty_level": {"over_the_film's_valence_edge_eV": 1.67, "share_on_the_guest": 0.32}, "film's_strain_energy_eV": 1.71, "atoms_within_3.6_Å_of_the_guest_xyz": "C 0.85 1.26 1.28; N -0.86 -1.81 -0.80; Si -1.63 1.13 -1.17; Si 1.70 0.23 -1.54; B -1.68 -1.83 0.36; N 1.62 -1.52 -1.65; Si -0.62 1.54 2.45; N 1.05 2.71 0.77; Si 2.71 0.94 1.10; Si 0.45 -2.72 -1.43; N 2.16 -2.05 1.08; B -1.30 -0.96 2.73; N 2.99 0.94 -0.59; N -1.00 2.73 -1.49; Si -0.42 3.26 0.04; Si -2.26 -1.55 -1.85; N -3.01 1.39 -0.04; C -2.15 0.07 -2.54; N -1.91 0.38 2.70; N -1.48 2.73 1.35; C -1.72 -2.24 1.87; B 1.10 -3.03 1.17; N -3.10 -1.52 -0.18"}, "highest_top": {"distance_from_the_lowest_site_Å": 5.0, "film's_bonds_changed_since_then": {"broken": {"Si–C": 1, "B–N": 2, "B–C": 1, "C–N": 1}, "made": {"Si–C": 1, "Si–N": 2, "B–C": 1, "B–N": 1}}, "neighbours_Å": "C 1.99, B 2.12, Si 2.41, N 2.49", "guest's_Bader_charge_e": 0.54, "cell's_moment_μB": 1.0, "guest's_Hirshfeld_moment_μB": 0.95, "lowest_empty_level": {"over_the_film's_valence_edge_eV": 0.75, "share_on_the_guest": 0.84}, "film's_strain_energy_eV": 0.26, "atoms_within_3.6_Å_of_the_guest_xyz": "C 1.52 0.71 1.07; B 1.90 0.90 -0.31; Si 1.18 -0.95 1.87; N 1.01 -2.19 0.61; H -2.06 1.54 0.25; H 0.13 -2.69 0.67; N 2.27 1.19 -1.59; N -0.01 -0.74 3.08; N -2.15 2.46 0.66; N -3.06 0.28 -1.86"}, "hops": [{"top_eV": 2.17, "neighbours_at_the_top_Å": "C 1.75, N 1.99, N 2.01, B 2.09, Si 2.31, Si 2.33", "next_site_eV": 0.53, "neighbours_there_Å": "C 1.89, N 1.99, N 1.99, Si 2.40, Si 2.57", "guest_moves_Å": 1.2, "film's_largest_move_Å": 1.9, "lesser_sites_passed": 5}, {"top_eV": 3.08, "neighbours_at_the_top_Å": "N 2.01, B 2.04, N 2.15", "next_site_eV": 2.06, "neighbours_there_Å": "N 2.00, N 2.02, B 2.09, C 2.11, Si 2.46", "guest_moves_Å": 5.2, "film's_largest_move_Å": 0.8, "lesser_sites_passed": 4}, {"top_eV": 3.09, "neighbours_at_the_top_Å": "C 1.99, B 2.12, Si 2.41, N 2.49", "next_site_eV": 1.35, "neighbours_there_Å": "C 1.94, N 2.00", "guest_moves_Å": 3.0, "film's_largest_move_Å": 0.9, "lesser_sites_passed": 1}, {"top_eV": 3.04, "neighbours_at_the_top_Å": "H 1.97, B 2.04, C 2.11, N 2.20", "next_site_eV": 1.9, "neighbours_there_Å": "C 1.94, N 1.97", "guest_moves_Å": 0.7, "film's_largest_move_Å": 2.2}, {"top_eV": 2.96, "neighbours_at_the_top_Å": "N 1.99, N 2.06, N 2.28, B 2.34", "next_site_eV": 1.91, "neighbours_there_Å": "N 1.98, N 2.01, N 2.07", "guest_moves_Å": 3.4, "film's_largest_move_Å": 2.0, "lesser_sites_passed": 1}, {"top_eV": 2.85, "neighbours_at_the_top_Å": "N 2.02, N 2.06, B 2.16, N 2.19, N 2.22, N 2.34, Si 2.38, Si 2.50", "next_site_eV": 0.65, "neighbours_there_Å": "N 1.78, C 1.92, N 2.19, Si 2.22, Si 2.57", "guest_moves_Å": 5.0, "film's_largest_move_Å": 0.9, "lesser_sites_passed": 6}], "film's_bonds_changed_at_the_end": {"broken": {"Si–N": 1, "Si–C": 1, "B–N": 2, "B–C": 1, "C–N": 1}, "made": {"Si–C": 1, "Si–N": 2, "B–C": 1, "B–N": 1}}, "lasting_change_in_the_film_eV": -0.91}}, "cell 2": {"search": "360 pulls and 8 bands met 198 sites and 35 converged saddles, in 14,546 force calls, of which the last 4,013 gained little or nothing. It had gone on from a lower site that was found after it first ended.", "barrier_eV": {"r²SCAN+rVV10": 2.42, "PBEsol": 2.45, "HSE06": 1.96, "DD-PBE0": 1.95}, "r²SCAN": {"lowest_site": {"film's_bonds_changed": {"broken": {"Si–C": 1, "Si–N": 3, "B–C": 2, "B–N": 2}, "made": {"Si–N": 2, "B–N": 5}}, "neighbours_Å": "C 2.05, N 2.12, B 2.14, C 2.15, N 2.26, B 2.29, Si 2.34", "guest's_Bader_charge_e": 0.55, "cell's_moment_μB": 1.0, "guest's_Hirshfeld_moment_μB": 0.81, "highest_filled_level": {"over_the_film's_valence_edge_eV": 0.92, "share_on_the_guest": 0.71}, "film's_strain_energy_eV": -2.08, "atoms_within_3.6_Å_of_the_guest_xyz": "C 1.90 -0.72 -0.31; N 0.37 -0.70 1.97; B 0.03 1.62 -1.40; C -1.18 1.72 -0.49; N 0.06 0.43 -2.22; B -0.66 -0.82 -2.04; Si 1.93 0.09 1.31; N -1.92 -0.76 -1.38; H 0.04 -0.14 2.76; Si -2.37 0.90 -1.51; N 0.45 -3.03 0.55; Si 1.96 -2.50 -0.21; H 1.49 2.49 1.32; Si -0.04 -2.41 2.12; N 1.00 2.65 -1.56; N 1.98 1.78 1.85; B 3.06 -0.48 -1.30; B -1.55 2.96 0.27; N 0.01 -1.76 -2.91; Si 1.11 -0.40 -3.25"}, "highest_top": {"distance_from_the_lowest_site_Å": 9.9, "film's_bonds_changed_since_then": {"made": {"Si–C": 1}}, "neighbours_Å": "N 1.96, Si 2.67", "guest's_Bader_charge_e": 0.61, "cell's_moment_μB": 1.0, "guest's_Hirshfeld_moment_μB": 0.94, "lowest_empty_level": {"over_the_film's_valence_edge_eV": 1.26, "share_on_the_guest": 0.8}, "film's_strain_energy_eV": -2.66}, "hops": [{"top_eV": 1.87, "top_is": "the highest point of a pull or a band, as no saddle converged", "neighbours_at_the_top_Å": "N 2.05, N 2.16", "next_site_eV": 0.79, "neighbours_there_Å": "N 2.06, N 2.08, N 2.10", "guest_moves_Å": 4.3, "film's_largest_move_Å": 1.1, "lesser_sites_passed": 5}, {"top_eV": 1.69, "neighbours_at_the_top_Å": "N 1.94, N 1.94", "next_site_eV": 1.02, "neighbours_there_Å": "N 2.05, N 2.08, B 2.19, N 2.28, N 2.29", "guest_moves_Å": 3.0, "film's_largest_move_Å": 1.6, "lesser_sites_passed": 1}, {"top_eV": 1.47, "top_is": "the highest point of a pull or a band, as no saddle converged", "neighbours_at_the_top_Å": "N 2.00, N 2.00, N 2.13, B 2.16", "next_site_eV": 0.19, "neighbours_there_Å": "N 1.84, N 1.91, Si 2.13", "guest_moves_Å": 1.3, "film's_largest_move_Å": 0.6, "lesser_sites_passed": 1}, {"top_eV": 1.3, "neighbours_at_the_top_Å": "N 1.91, Si 2.12, N 2.33, N 2.50", "next_site_eV": 0.47, "neighbours_there_Å": "N 1.87, N 2.03, Si 2.21, N 2.25", "guest_moves_Å": 1.9, "film's_largest_move_Å": 1.8, "lesser_sites_passed": 1}, {"top_eV": 1.44, "neighbours_at_the_top_Å": "N 2.01, N 2.01, Si 2.02, N 2.34", "next_site_eV": 0.84, "neighbours_there_Å": "N 2.04, B 2.11, N 2.14, C 2.20", "guest_moves_Å": 2.5, "film's_largest_move_Å": 0.8, "lesser_sites_passed": 2}, {"neighbours_at_the_top_Å": "N 1.96, Si 2.67", "next_site_eV": 2.14, "neighbours_there_Å": "N 1.93, N 1.99", "guest_moves_Å": 4.4, "film's_largest_move_Å": 0.9, "lesser_sites_passed": 2}], "film's_bonds_changed_at_the_end": {"made": {"Si–C": 1}}, "lasting_change_in_the_film_eV": -0.04}}, "cell 3": {"search": "357 pulls and 16 bands met 98 sites and 26 converged saddles, in 10,065 force calls, of which the last 3,998 gained little or nothing.", "barrier_eV": {"r²SCAN": 1.59, "r²SCAN+rVV10": 1.62, "PBEsol": 1.61, "HSE06": 1.76, "DD-PBE0": 1.78}, "r²SCAN": {"lowest_site": {"film's_bonds_changed": "none", "neighbours_Å": "N 2.01, N 2.02, N 2.19, B 2.32", "guest's_Bader_charge_e": 0.69, "cell's_moment_μB": 1.0, "guest's_Hirshfeld_moment_μB": 0.97, "film's_strain_energy_eV": 0.77}, "highest_top": {"distance_from_the_lowest_site_Å": 10.1, "film's_bonds_changed_since_then": {"broken": {"Si–C": 1}}, "neighbours_Å": "C 1.86, N 1.92, N 2.13, Si 2.26, Si 2.31, N 2.37", "guest's_Bader_charge_e": 0.42, "cell's_moment_μB": 1.0, "guest's_Hirshfeld_moment_μB": 0.72, "highest_filled_level": {"over_the_film's_valence_edge_eV": -0.1, "share_on_the_guest": 0.25}, "lowest_empty_level": {"over_the_film's_valence_edge_eV": 1.32, "share_on_the_guest": 0.54}, "film's_strain_energy_eV": 1.8, "atoms_within_3.6_Å_of_the_guest_xyz": "C -1.45 -0.66 -0.96; N 1.52 0.97 0.68; N -0.21 -1.40 1.59; Si 1.21 -1.54 -1.12; Si -1.89 -1.05 0.81; N 1.25 -0.08 -2.02; B -1.57 0.82 -1.65; B 0.89 1.90 1.67; N 2.11 -1.66 0.33; B 0.94 -2.30 1.15; N -0.02 1.18 2.50; Si 2.58 -0.30 1.30; B 0.14 -0.01 -2.95; Si 2.29 1.74 -0.75; Si 0.41 -0.45 2.91; B -2.11 -1.48 -2.08; C -0.65 1.33 -3.00; N 1.16 2.67 -1.64; N -3.10 0.20 1.25; N 0.66 -3.06 -1.57; N -2.91 1.35 -1.46"}, "hops": [{"top_eV": 1.34, "neighbours_at_the_top_Å": "N 1.98, N 2.00, Si 2.67, Si 2.74", "next_site_eV": 1.01, "neighbours_there_Å": "N 1.92, N 2.04, N 2.09, B 2.16, B 2.26, Si 2.89", "guest_moves_Å": 2.8, "film's_largest_move_Å": 0.3, "lesser_sites_passed": 1}, {"top_eV": 1.43, "next_site_eV": 0.48, "neighbours_there_Å": "N 1.97, N 1.98, N 2.00, B 2.02", "guest_moves_Å": 4.4, "film's_largest_move_Å": 0.9, "lesser_sites_passed": 3}, {"top_eV": 1.17, "neighbours_at_the_top_Å": "N 1.90, B 1.95, N 2.01, N 2.09, H 2.10, N 2.15", "next_site_eV": 0.21, "neighbours_there_Å": "N 1.96, N 2.01, N 2.04, B 2.18, N 2.40", "guest_moves_Å": 2.0, "film's_largest_move_Å": 1.9, "lesser_sites_passed": 2}, {"top_eV": 1.18, "neighbours_at_the_top_Å": "N 2.03, B 2.06, C 2.08, B 2.27", "next_site_eV": 0.63, "neighbours_there_Å": "B 1.89, N 2.05, N 2.10, C 2.10, B 2.17", "guest_moves_Å": 2.4, "film's_largest_move_Å": 1.2}, {"top_eV": 1.56, "neighbours_at_the_top_Å": "N 1.95, B 2.00, N 2.51, B 2.63", "next_site_eV": 0.66, "neighbours_there_Å": "N 2.03, C 2.03, N 2.07, B 2.16, B 2.25, Si 2.33", "guest_moves_Å": 2.5, "film's_largest_move_Å": 0.6, "lesser_sites_passed": 1}, {"top_eV": 1.59, "neighbours_at_the_top_Å": "C 1.86, N 1.92, N 2.13, Si 2.26, Si 2.31, N 2.37", "next_site_eV": 0.92, "neighbours_there_Å": "C 1.89, N 1.94, N 2.09, B 2.17, N 2.35", "guest_moves_Å": 1.2, "film's_largest_move_Å": 1.1}], "film's_bonds_changed_at_the_end": {"broken": {"Si–C": 1}, "made": {"Si–N": 1}}, "lasting_change_in_the_film_eV": 0.53}}}, "doubts": ["Some of these results are doubtful; see the notes after them."], "notes_on_the_results": {"doubts": ["At the lowest site in cell 1, the guest binds to or undoes a flaw of the cell's own (B with 2 bonds, C with 3 bonds, Si with 3 bonds), which may hold some of the charge, and may be rarer in a real film.", "At the lowest site in cell 2, the guest binds to or undoes a flaw of the cell's own (N with 2 bonds, N with 4 bonds), which may hold some of the charge, and may be rarer in a real film.", "In cell 3 the guest leaves the film damaged, so a lower way probably exists, which may be a collective one."]}, "run_times": ["further relaxations at one charge, in r²SCAN at the searches' cutoff, in our DFT code, 3 runs (125 atoms): 133 to 184 s each on one H100.", "a stretch of the search for hops, in r²SCAN at the searches' cutoff, in our DFT code, 8 runs (125 atoms): 460 to 4,243 s each on one H100.", "searches for saddles and their ends with a learned potential, and not DFT, 2 runs (125 atoms): 180 to 246 s each on one shared H100.", "saddles from proposed paths, in r²SCAN at the searches' cutoff, in our DFT code (125 atoms): 213 s on one H100.", "bands that could complete a lower chain, in r²SCAN at the searches' cutoff, in our DFT code, 3 runs (125 atoms): 39 to 155 s each on one H100.", "single points in r²SCAN, with the search for lower states, in our DFT code, 13 runs (124 to 125 atoms): 38 to 666 s each on 8 vCPUs (AMD EPYC 9755).", "single points in r²SCAN, then r²SCAN+rVV10, then PBEsol, with the search for lower states, in our DFT code, 8 runs (125 atoms): 168 to 272 s each on 8 vCPUs (AMD EPYC 9755).", "single points in HSE06, then DD-PBE0, with the search for lower states, in our DFT code, 8 runs (125 atoms): 27 to 46 s each on one H100.", "relaxations of the film with the guest taken out, in r²SCAN at the searches' cutoff, in our DFT code, 4 runs (124 atoms): 130 to 262 s each on 4 vCPUs (AMD EPYC 9755)."]}